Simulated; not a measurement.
{"formula": "RbTlCdSe2", "space_group": "C2/m", "property": "refractive index and optical absorption", "method": {"name": "r²SCAN+rVV10 by independent particles, moved to HSE06's gap, without excitons, local fields, phonons or spin–orbit coupling", "program": "dft", "known_error": "In our tests on 54 crystals with direct gaps over 1.2 eV, it missed the refractive index measured below the gap by 3% on average, while Abbe numbers were about a quarter too high, and absorption near the edge was often only half the measured."}, "notes": ["If p, d or f levels of Tl form a band edge, spin–orbit coupling mixes them, which can brighten a weak or forbidden transition, though not one that parity forbids, and can shrink the spread between polarisations.", "The onsets share the error of HSE06's gap. In our tests on 150 semiconductors to which it gave 1 to 4 eV, HSE06 missed the measured gap by 0.3 eV on average, and was up to about 1 eV too narrow in ionic ones.", "Coordinates of k are in the reciprocal axes of the conventional cell.", "The remaining notes are on the crystal's structure and ground state.", "The gap in r²SCAN+rVV10 is typically 20 to 30% too narrow, by our tests."], "caution": "Some of these results are doubtful; see the notes after them.", "structure": {"cell": {"a": 17.397, "b": 4.422, "c": 9.764, "beta": 120.18}, "sites": [["Rb", "4i", 0.2307, 0, 0.2377], ["Tl", "4i", 0.435, 0, 0.1028], ["Cd", "4i", 0.0703, 0, 0.4372], ["Se", "4i", 0.1125, 0, 0.7429], ["Se", "4i", 0.3755, 0, 0.6406]], "relaxed_in": "r²SCAN+rVV10", "starting_structure": "a calculated one from the Alexandria database"}, "values": {"refractive_index_at_long_wavelengths": 2.41, "electronic_permittivity": 5.82, "refractive_index_at_589_nm": 2.66, "refractive_index_at_589_nm_by_polarisation": {"nearly perpendicular to the bc plane": 2.56, "along b": 2.65, "at 4° from c": 2.76}, "birefringence_at_long_wavelengths": 0.102, "birefringence_at_589_nm": 0.204, "abbe_number": null, "onset_of_direct_absorption_at_1_per_μm_eV": 2.45, "onset_above_band_gap_eV": 0.5, "onset_of_direct_absorption_at_10_per_μm_eV": 2.92, "direct_absorption_at_589_nm_per_μm": 0, "efficiency_of_an_ideal_solar_cell_0.5_μm_thick_by_direct_absorption_percent": 10.4}, "ground_state": {"method": "r²SCAN+rVV10", "program": "dft", "energy_above_hull_meV_per_atom": 29, "magnetic_order": "none"}, "notes_on_the_results": {"notes": ["Every transition is moved up by 0.39 eV, which makes the least direct gap 2.35 eV, as in HSE06. The band gap in HSE06 is 1.95 eV, and without phonons nothing is absorbed between the two.", "The transition across r²SCAN+rVV10's least direct gap, at a point near k = (0.23, 0, −0.53), is weak: its Kane energy 2|p|²/m is 0.23 eV, as a mean over polarisations. The first transition at that point whose mean Kane energy is 1 eV or more lies 0.28 eV higher.", "Some polarisation reaches 1 per μm at 2.38 eV, and at 2.68 eV all of them do, a spread of 0.30 eV. The first polarisation lies at 13° from c and the last nearly perpendicular to the bc plane, 80° apart.", "Up to 9 eV, the mean ε₂, smoothed by 0.1 eV, has a peak of 9.4 at 4.7 eV.", "The mean index rises by 0.2935 from 656 to 486 nm, for an Abbe number of 5.7, which doesn't count, since the crystal absorbs at or near those wavelengths.", "Sunlight (AM1.5G) offers 15.7 mA/cm² above the band gap of 1.95 eV, of which a film 500 nm thick on a mirror, with no reflection at its front, absorbs 7.0 by direct transitions. With only the radiative loss of a perfect absorber with that gap, a film's efficiency would be 10.4%. With so indirect a gap a real film also absorbs with a phonon's help, as silicon does, and could be far more efficient.", "Spin–orbit coupling, which is left out, narrows the least direct gap by 0.13 eV, and may move the onsets by as much.", "The remaining notes are on the crystal's structure and ground state.", "The crystal's strongest bonds, judged by their lengths, formed layers before its relaxation, and now form a three-dimensional network."]}, "run_times": {"this_property": ["HSE06 single point with band energies (10 atoms, 36 k-points, bands at 8 k-points): 58 s on 16 vCPUs (Intel Xeon).", "r²SCAN+rVV10 single point with independent-particle optics (10 atoms, 60 k-points, 15-point k-mesh for the optics, 131 bands, k·p interpolation between the k-points): 35 s on 4 vCPUs (AMD EPYC).", "r²SCAN+rVV10 single point with independent-particle optics (10 atoms, 60 k-points, 1 k-point for the optics, 20 empty bands): 24 s on 4 vCPUs (AMD EPYC).", "Together these used 19 vCPU-minutes."]}}